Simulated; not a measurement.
{"formula": "Nb2CAs", "space_group": "P6_3/mmc", "property": "relaxed structure and ground state", "method": {"name": "r²SCAN", "program": "dft", "in_general": "The crystal is relaxed with density functional theory in a plane-wave PAW code, using r²SCAN, a meta-GGA functional, with spin. DFT starts from a learned potential's guess (PET-MAD or PET-OMat) where that lies near the starting structure, and from the starting structure too where the guess goes far. A few collinear magnetic orders are tried wherever a moment survives, and the relaxation keeps the starting symmetry unless such an order lowers it. All this is at 0 K, for perfectly ordered crystals, without zero-point energy, spin–orbit coupling, a Hubbard U or long-range dispersion forces."}, "values": {"volume_Å3_per_atom": 14.37, "density_g_per_cm3": 7.88, "formation_energy_eV_per_atom": -0.753, "cohesive_energy_eV_per_atom": 6.59, "band_gap_eV": 0.0, "magnetic_order": "none"}, "structure": {"cell": {"a": 3.344, "c": 11.877}, "sites": [["Nb", "4f", "1/3", "2/3", 0.5944], ["C", "2a", 0, 0, 0], ["As", "2c", "1/3", "2/3", 0.25]], "relaxed_in": "r²SCAN", "starting_structure": "a calculated one from the Materials Project", "before_relaxation": {"space_group": "P6_3/mmc", "cell": {"a": 3.357, "c": 11.932}, "sites": [["Nb", "4f", "1/3", "2/3", 0.5947], ["C", "2a", 0, 0, 0], ["As", "2c", "1/3", "2/3", 0.25]]}}, "notes_on_the_results": {"notes": ["Relaxed Nb₂CAs: space group P6_3/mmc, 8 atoms in the primitive cell, 14.37 Å³ per atom, 7.88 g/cm³", "Neighbours: Nb has 3 C at 2.23 Å, 3 As at 2.67 Å and 9 Nb (3 at 2.96 and 6 at 3.34 Å) [NbC₃As₃ octahedron, angles 77 to 97°]. C has 6 Nb at 2.23 Å. As has 6 Nb at 2.67 Å.", "Formation energy: −0.753 eV per atom, from bcc Nb (space group Im-3m), graphite (space group P6_3/mmc) and black As (space group Cmce, not its usual form).", "Magnetism: no moments. No lower state came from starting with parallel spins.", "Band gap (r²SCAN): none, so it is a metal. The density of states at the Fermi level, averaged over about 0.1 eV, is 0.33 per eV per atom."]}, "run_times": {"this_calculation": ["r²SCAN single point, 5 runs (8 atoms): from 5 s (363 k-points, light settings) to 15 s (98 k-points, spin-polarised) on 4 vCPUs, summing to 49 s.", "r²SCAN relaxation (8 atoms, 484 k-points, 5 steps): 46 s on 4 vCPUs (Intel Xeon).", "r²SCAN single point with band energies (8 atoms, 576 k-points, bands at 184 k-points): 19 s on 4 vCPUs (Intel Xeon).", "Together these used 7.6 vCPU-minutes."]}}